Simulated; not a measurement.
{"formula": "PdH2S4O14", "space_group": "P2_1/c", "property": "band gap", "method": {"name": "HSE06, without phonons or spin–orbit coupling", "program": "dft", "known_error": "In our one test on a magnet of a 4d or 5d metal HSE06's gap was about 2 eV wider than the measured one, and in 44 magnetic insulators of 3d metals it missed by 0.7 eV on average."}, "notes": ["The least direct gap is taken within one spin.", "Excitations within a partly filled d shell can absorb light far below this gap.", "Coordinates of k are in the reciprocal axes of the conventional cell.", "The remaining notes are on the crystal's structure and ground state.", "r²SCAN+rVV10 can choose the wrong magnetic order, or give one to a crystal that really has none."], "caution": "The crystal's structure or ground state is in some doubt; see the notes after the results.", "values": {"band_gap_eV": 3.43, "gap_type": "between opposite spins", "valence_top_at": "Γ", "conduction_bottom_at": "zone-boundary point k = (0.5, 0.5, −0.5)", "least_direct_gap_eV": 4.28, "least_direct_gap_at": "Γ"}, "structure": {"cell": {"a": 9.184, "b": 6.803, "c": 9.066, "beta": 116.98}, "sites": [["Pd", "2a", 0, 0, 0], ["H", "4e", 0.4693, 0.2132, 0.5598], ["S", "4e", 0.2035, 0.6818, 0.8843], ["S", "4e", 0.274, 0.1355, 0.6145], ["O", "4e", 0.0686, 0.6873, 0.7188], ["O", "4e", 0.1457, 0.0033, 0.4651], ["O", "4e", 0.1667, 0.2375, 0.1479], ["O", "4e", 0.208, 0.6475, 0.4822], ["O", "4e", 0.3559, 0.2401, 0.0339], ["O", "4e", 0.3595, 0.6226, 0.898], ["O", "4e", 0.3842, 0.0133, 0.7437]], "relaxed_in": "r²SCAN+rVV10", "starting_structure": "a calculated one from the Materials Project"}, "ground_state": {"method": "r²SCAN+rVV10", "program": "dft", "energy_above_hull_meV_per_atom": 0, "band_gap_eV": 1.88, "magnetic_order": "ferromagnetic", "kind_of_order_is_decided_in_this_method": false}, "notes_on_the_results": {"notes": ["The valence top is in the majority spin, and the conduction bottom in the other.", "The remaining notes are on the crystal's structure and ground state.", "The magnetic order is undecided, since the lowest states are too close to rank with confidence."]}, "run_times": {"this_property": ["HSE06 single point with band energies (42 atoms, 20 k-points, bands at 7 k-points, spin-polarised): 83 s on 16 vCPUs (AMD EPYC)."]}}